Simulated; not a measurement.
{"formula": "LaNi12B6", "space_group": "Cmc2_1", "property": "relaxed structure and ground state", "method": {"name": "HSEsol", "program": "dft", "in_general": "The crystal is relaxed with density functional theory in a plane-wave PAW code, using HSEsol, a hybrid of PBEsol with a quarter of exact exchange at short range, with spin. DFT starts from a learned potential's guess (PET-MAD or PET-OMat) where that lies near the starting structure, and from the starting structure too where the guess goes far. A few collinear magnetic orders are tried wherever a moment survives, and the relaxation keeps the starting symmetry unless such an order lowers it. All this is at 0 K, for perfectly ordered crystals, without zero-point energy, spin–orbit coupling, a Hubbard U or long-range dispersion forces. Here r²SCAN relaxes each crystal first and searches its magnetic orders. HSEsol then relaxes it again on a coarser k-mesh, and its energy is corrected to the usual mesh by the change that r²SCAN shows between the two. In HSE06, where we tested it, that leaves an error of about 2 meV per atom in an insulator, and up to 20 in a metal. Where both functionals give a crystal no moments and a gap of over 0.15 eV, and r²SCAN shows that the coarser mesh displaces its structure, that is corrected in the same way.", "caveats": ["Elemental Ni's magnetic order and energy are in doubt, since its d orbitals have several states. In our tests in HSE06, a ferromagnet of lower symmetry lay 0.05 eV per atom below the cubic one that was compared.", "HSEsol keeps HSE06's screening length, which HSE06's authors chose partly by its agreement with 13 solids' measured band gaps."]}, "notes": ["HSEsol began from r²SCAN's result, and ran on a coarser k-mesh. Its energy is corrected to the usual mesh by the change that r²SCAN shows between the two, which in a metal leaves it uncertain by 5 to 20 meV per atom.", "Elemental Ni's magnetic order and energy are in doubt, since its d orbitals have several states. In our tests in HSE06, a ferromagnet of lower symmetry lay 0.05 eV per atom below the cubic one that was compared."], "values": {"volume_Å3_per_atom": 9.85, "density_g_per_cm3": 8.06, "formation_energy_eV_per_atom": -0.393, "band_gap_eV": 0.0, "magnetic_order": "ferromagnetic", "net_spin_moment_μB_per_formula_unit": 0.35, "largest_atomic_spin_moment_μB": 0.16}, "structure": {"cell": {"a": 9.436, "b": 7.28, "c": 10.895}, "sites": [["La", "4a", 0, 0.1682, -0.0003], ["Ni", "4a", 0, 0.22, 0.3999], ["Ni", "4a", 0, 0.4313, 0.5834], ["Ni", "8b", 0.1322, 0.012, 0.2424], ["Ni", "8b", 0.1324, 0.3302, 0.7637], ["Ni", "8b", 0.1325, 0.341, 0.225], ["Ni", "8b", 0.1821, 0.19, 0.5622], ["Ni", "8b", 0.1907, 0.4667, 0.4326], ["B", "4a", 0, 0.1681, 0.6661], ["B", "4a", 0, 0.4807, 0.3359], ["B", "8b", 0.2053, 0.192, 0.3763], ["B", "8b", 0.2124, 0.4661, 0.614]], "relaxed_in": "HSEsol", "starting_structure": "a measured one from the Crystallography Open Database", "before_relaxation": {"space_group": "Cmc2_1", "cell": {"a": 9.598, "b": 7.414, "c": 11.075}, "sites": [["La", "4a", 0, 0.1672, 0], ["Ni", "4a", 0, 0.2219, 0.3993], ["Ni", "4a", 0, 0.4324, 0.5837], ["Ni", "8b", 0.1322, 0.0126, 0.2455], ["Ni", "8b", 0.1316, 0.3267, 0.7647], ["Ni", "8b", 0.133, 0.3425, 0.225], ["Ni", "8b", 0.182, 0.1872, 0.5621], ["Ni", "8b", 0.1919, 0.4661, 0.4317], ["B", "4a", 0, 0.167, 0.667], ["B", "4a", 0, 0.486, 0.34], ["B", "8b", 0.205, 0.197, 0.376], ["B", "8b", 0.216, 0.457, 0.614]]}}, "measured": ["Measured at an unlisted temperature: a = 9.598 Å, b = 7.414 Å and c = 11.075 Å (Izvestiya Akademii Nauk SSSR, Neorganicheskie Materialy 26, 2220, 1990; COD 1511616). The relaxed volume is 5.0% smaller. In the measured cell, the relaxed fractional coordinates put every atom within 0.08 Å of its measured place."], "notes_on_the_results": {"notes": ["Relaxed LaNi₁₂B₆: space group Cmc2_1, 38 atoms in the primitive cell, 9.85 Å³ per atom, 8.06 g/cm³", "Neighbours: La has 18 Ni at 3.03 to 3.34 Å and 6 B at 3.05 to 3.25 Å [4 more B at 3.53 to 3.56 Å]. Ni1 has 3 B (2 at 1.97 and 1 at 2.02 Å), 9 Ni at 2.44 to 2.61 Å and 1 La at 3.03 Å. Ni2 has 3 B (2 at 2.05 and 1 at 2.12 Å), 9 Ni at 2.44 to 2.59 Å and 1 La at 3.05 Å [1 more B at 2.72 Å]. Ni3 has 3 B (1 at 1.99, 1 at 2.03 and 1 at 2.08 Å), 8 Ni at 2.40 to 2.68 Å and 2 La at 3.14 and 3.34 Å. Ni4 has 4 B (1 at 1.97, 2 at 2.02 and 1 at 2.05 Å), 8 Ni at 2.42 to 2.58 Å and 1 La at 3.09 Å. Ni5 has 3 B (1 at 2.00, 1 at 2.01 and 1 at 2.09 Å), 9 Ni at 2.40 to 2.59 Å and 1 La at 3.03 Å. Ni6 and Ni7 have 4 B at 1.99 to 2.11 Å, 7 Ni at 2.42 to 2.68 Å and 2 La at 3.17 to 3.29 Å. B1, B2, B3 and B4 have 7 Ni at 1.97 to 2.12 Å and 1 La at 3.05 to 3.25 Å.", "Formation energy: −0.393 eV per atom, from double hcp La (space group P6_3/mmc), ferromagnetic fcc Ni (space group Fm-3m) and α-rhombohedral B (space group R-3m).", "Magnetism: ferromagnetic, with a net moment of 0.35 μB per formula unit (μ₀M = 0.022 T). The moments within atomic spheres, whose radii are about 0.4 of each atom's shortest bond and so grow with it, are Ni1 0.09, Ni3 0.16 μB. r²SCAN gives smaller moments or none. These came from a start with parallel high spins in HSEsol. Opposed spins of that size weren't tried, so they may lie lower.", "r²SCAN had relaxed the crystal to 10.16 Å³ per atom.", "Band gap (HSEsol): none, so it is a metal."]}, "run_times": {"this_calculation": ["The learned potential PET-OMat, first guess at the structure, which DFT may not use (38 atoms): 15 s on 4 vCPUs (AMD EPYC).", "r²SCAN single point, 21 runs: from 23 s (38 atoms, 32 k-points, spin-polarised) to 5.7 min (38 atoms, 288 k-points, spin-polarised) on 16 vCPUs, summing to 27 min.", "r²SCAN single point (38 atoms, 32 k-points): 42 s on 4 vCPUs (Intel Xeon).", "r²SCAN relaxation (38 atoms, 108 k-points, 6 steps): 73 s on 16 vCPUs (Intel Xeon).", "HSEsol single point, 3 runs (38 atoms, 32 k-points): from 3.2 min to 36 min (spin-polarised) on 32 vCPUs (AMD EPYC), summing to 69 min.", "HSEsol relaxation, 2 runs (38 atoms, 32 k-points, 7 steps): 16 min and 65 min (spin-polarised) on 32 vCPUs (AMD EPYC).", "Together these used 87 vCPU-hours."]}}